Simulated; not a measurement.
{"formula": "FeCo3Pt", "space_group": "P2_1/m", "property": "orbital make-up of the electronic states", "method": {"name": "r²SCAN, with Löwdin's projections of the states", "program": "our DFT code", "known_error": "In our tests on 61 crystals, our DFT code and VASP agreed within 0.05 eV on a centre and 1 point on a share nine times in ten, but another choice of orbitals often changes a share by 10 to 60% of itself, and typically moves a centre by 0.1 eV, or by 0.3 for an early metal's d and 0.7 for a metal's p."}, "notes": ["Our DFT code projects the states on free atoms' orbitals, made orthogonal by Löwdin's method, and our own script averages over energy, so counts and shares are approximate.", "A shell's centre is the mean energy of the middle 80% of its filled states, over all its element's atoms, and its marks are the means around their 10% and 90% points. Its count includes its share of the bonds, so a formally empty shell has one too.", "Energies are from the Fermi level, and states are counted down to −12 eV. A shell may have gaps between its marks, so its centre is a mean and needn't be a level. Weight in a distant band can pull a mark far out, and the centre too.", "Densities of states are of both spins, and are converged to about 5%, except beside narrow peaks and in dips. Those at the Fermi level are averaged over about 0.1 eV, so beside a steep edge they take in its tail.", "The rest of the states lies in shells that aren't named, such as most elements' outer s, or in no orbital, as between the atoms. Most metals' empty p shells aren't projected on, so their neighbours' counts and shares take in part of that weight.", "These states are calculated without spin–orbit coupling, which would split Pt 5d.", "The remaining notes are on the crystal's structure and ground state.", "r²SCAN puts the magnetic metals Cr, Fe and Co too low in energy beside many of their compounds, so one that has been made can seem unstable, most of all where that element is among its competing phases.", "r²SCAN can give a metal moments that are too large, or that the real one lacks, and can choose the wrong order."], "values": {"filled_shells": {"Fe 3d": {"electrons_per_atom": 6.6, "centre_eV": -3.26, "lower_mark_eV": -5.4, "upper_mark_eV": -1.0}, "Co 3d": {"electrons_per_atom": 7.7, "centre_eV": -2.76, "lower_mark_eV": -5.0, "upper_mark_eV": -0.8}, "Pt 5d": {"electrons_per_atom": 9.0, "centre_eV": -4.04, "lower_mark_eV": -6.1, "upper_mark_eV": -1.3}}, "states_at_the_fermi_level_per_eV_per_atom": 0.68, "mean_states_per_eV_per_atom_in_ranges_from_the_fermi_level": {"−1.5 to 0 eV": 1.07, "−0.3 to 0 eV": 0.73, "0 to 0.3 eV": 0.74, "0 to 1.5 eV": 0.98}, "shares_at_the_fermi_level_percent": {"Co 3d": 61, "Fe 3d": 14, "Pt 5d": 10, "the rest": 15}, "states_at_the_fermi_level_per_eV_per_atom_of_its_element": {"Fe 3d": 0.47, "Co 3d": 0.69, "Pt 5d": 0.33}}, "structure": {"cell": {"a": 5.752, "b": 3.633, "c": 5.789, "beta": 91.13}, "sites": [["Fe", "2e", 0.179, 0.25, 0.0487], ["Co", "2e", 0.3612, 0.25, 0.4611], ["Co", "2e", 0.5467, 0.25, 0.8436], ["Co", "2e", 0.7279, 0.25, 0.2483], ["Pt", "2e", 0.9488, 0.25, 0.6641]], "relaxed_in": "r²SCAN", "starting_structure": "a calculated one from the Alexandria database"}, "ground_state": {"method": "r²SCAN", "program": "our DFT code", "energy_above_hull_meV_per_atom": 102, "magnetic_order": "ferromagnetic"}, "notes_on_the_results": {"notes": ["Within 1.5 eV of the Fermi level the density of states, per eV and atom and averaged over about 0.1 eV, is highest (1.56) at the lower end of that range. Within 1.5 eV of the Fermi level it is lowest (0.68) at the Fermi level."]}, "run_times": {"this_property": ["Our DFT code, r²SCAN single point with density of states (10 atoms, 360 k-points, 2,592-point k-mesh for the density of states, spin-polarised): 1.9 min on 16 vCPUs (AMD EPYC)."]}}